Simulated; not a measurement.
{"formula": "Cu7Zn4Al", "space_group": "P-1", "property": "Bader charges", "method": {"name": "r²SCAN, with Bader's analysis of the density", "program": "our DFT code", "known_error": "In our tests on over 100 crystals, our DFT code's and VASP's mean charges of an element differed by 0.01 e in the median, and by about 0.3 e at most, in perchlorates, where our DFT code's match a calculation with all the electrons."}, "notes": ["Sites are numbered by element in the order of the structure's list, and are given only where an element's atoms differ by 0.05 e or more.", "A Bader charge is not an oxidation state: in a salt it's usually smaller, and in an alloy it also counts how the atoms share the space.", "Our own script averages the atoms' charges, and gives any maximum of the density on a bond between two like atoms of a non-metal or metalloid to those atoms.", "Electrons between the atoms, as in an electride, count as an atom's unless the density has a maximum there."], "values": {"mean_charges_e": {"Cu": -0.29, "Zn": 0.12, "Al": 1.51}, "charges_of_unlike_sites_e": {"Cu1": -0.39, "Cu2": -0.24, "Cu3": -0.27, "Cu4": -0.3, "Zn1": 0.17, "Zn2": 0.08}, "mean_basin_volumes_Å3": {"Cu": 13.0, "Zn": 12.4, "Al": 7.7}}, "structure": {"cell": {"a": 4.558, "b": 5.107, "c": 6.515, "alpha": 92.64, "beta": 102.21, "gamma": 88.68}, "sites": [["Cu", "1a", 0, 0, 0], ["Cu", "2i", 0.21, 0.5091, 0.6652], ["Cu", "2i", 0.285, 0.7456, 0.331], ["Cu", "2i", 0.5018, 0.2524, 1.0002], ["Zn", "2i", 0.2159, 1.0125, 0.6746], ["Zn", "2i", 0.2942, 0.2491, 0.3355], ["Al", "1c", 0, 0.5, 0]], "relaxed_in": "r²SCAN", "starting_structure": "a calculated one from the Alexandria database"}, "ground_state": {"method": "r²SCAN", "program": "our DFT code", "energy_above_hull_meV_per_atom": 20, "magnetic_order": "none"}, "run_times": {"this_property": ["Our DFT code, r²SCAN single point with Bader charges (12 atoms, 616 k-points): 32 s on 16 vCPUs (AMD EPYC)."]}}